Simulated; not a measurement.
{"formula": "PbZrO3", "space_group": "Pbam", "property": "electronic permittivity and Born charges", "method": {"name": "HSE06 perturbation theory, with the ions held, on the structure from r²SCAN", "program": "dft", "known_error": "In our tests of HSE06 on 19 crystals without moments, the electronic permittivity was typically 2% from the measured one, and at worst 35% too low."}, "notes": ["The indices and the reflectance, at normal incidence, hold well below the gap and above the vibrations, and the polarisability is by Clausius and Mossotti's relation. A single permittivity is a mean over directions, and the single index and the reflectance follow from the mean electronic permittivity. The principal indices are listed lowest first, and the birefringence is their spread.", "Tensors have x along a and y in the plane of a and b, and a Born tensor is that of the atom at its site's listed position, with a row for each direction of the field. An element's sites are numbered in the structure's order.", "The structure's stability wasn't tested in HSE06.", "The values leave out spin–orbit coupling.", "The remaining notes are on the crystal's structure and ground state.", "The gap in r²SCAN is typically 20 to 30% too narrow, by our tests.", "With spin–orbit coupling a gap in r²SCAN is usually too narrow, so it needn't be nearer the real one than the gap without."], "caution": "The crystal's structure or ground state is in some doubt; see the notes after the results.", "structure": {"cell": {"a": 5.915, "b": 11.827, "c": 8.219}, "sites": [["Pb", "4g", 0.2032, 0.1298, 0], ["Pb", "4h", 0.1942, 0.1237, 0.5], ["Zr", "8i", 0.2398, 0.376, 0.2504], ["O", "4e", 0, 0, 0.2966], ["O", "4f", 0, 0.5, 0.2691], ["O", "4g", 0.1987, 0.9036, 0], ["O", "4h", 0.2235, 0.8446, 0.5], ["O", "8i", 0.0326, 0.2383, 0.2201]], "relaxed_in": "r²SCAN", "starting_structure": "a measured one from the Crystallography Open Database"}, "values": {"electronic_permittivity": 5.29, "refractive_index": 2.3, "principal_refractive_indices": [2.275, 2.3, 2.322], "birefringence": 0.047, "reflectance_below_the_gap": 0.155, "electronic_polarisability_Å3_per_formula_unit": 10.1, "electronic_permittivity_tensor": [[5.18, 0, 0], [0, 5.39, 0], [0, 0, 5.29]], "born_charges_e": [{"site": "Pb1", "mean": 3.38, "tensor": [[3.23, -0.01, 0], [-0.06, 3.45, 0], [0, 0, 3.45]]}, {"site": "Pb2", "mean": 3.46, "tensor": [[3.28, 0.27, 0], [0.28, 3.68, 0], [0, 0, 3.42]]}, {"site": "Zr", "mean": 5.75, "tensor": [[5.63, 0.05, -0.05], [0.15, 5.94, 0.15], [0.21, 0.21, 5.67]]}, {"site": "O1", "mean": -3.1, "tensor": [[-3.07, 0.76, 0], [0.64, -3.54, 0], [0, 0, -2.68]]}, {"site": "O2", "mean": -3.06, "tensor": [[-3.72, 1.41, 0], [1.51, -3.57, 0], [0, 0, -1.9]]}, {"site": "O3", "mean": -3.05, "tensor": [[-2.54, 0.04, 0], [-0.15, -2.41, 0], [0, 0, -4.19]]}, {"site": "O4", "mean": -3.04, "tensor": [[-2.4, 0.35, 0], [0.34, -2.39, 0], [0, 0, -4.34]]}, {"site": "O5", "mean": -3.04, "tensor": [[-3.02, -1.01, 0.04], [-0.98, -3.56, -0.33], [0.07, -0.35, -2.55]]}]}, "measured": ["Measured: electronic permittivity 4.8.", "Measured: refractive index 2.2 (at 589 nm, greatest principal value).", "Measured: refractive index 2.16 (at 589 nm, least principal value)."], "ground_state": {"method": "r²SCAN", "program": "dft", "energy_above_hull_meV_per_atom": 34, "magnetic_order": "none"}, "notes_on_the_results": {"notes": ["The field's k-mesh was a little too coarse. So the response is corrected by two thirds of the change that r²SCAN shows from that mesh to a converged one, since HSE06's electronic permittivity changed by about that share in our tests. Uncorrected, its mean is 5.13.", "The remaining notes are on the crystal's structure and ground state.", "The ground state's band edges weren't searched for again with spin–orbit coupling, so its gap with that may be too wide."]}, "run_times": {"this_property": ["HSE06 single point (40 atoms, 4 k-points): 89 s on 16 vCPUs (AMD EPYC).", "HSE06 DFPT permittivity and Born charges with their ground state (40 atoms, 4 k-points): 19 min on 16 vCPUs (AMD EPYC).", "r²SCAN DFPT permittivity and Born charges with their ground state, 2 runs (40 atoms): 2.0 min (4 k-points) and 12 min (16 k-points, 256-point k-mesh for the field's response in a reduced basis) on 16 vCPUs (AMD EPYC).", "Together these used 9.4 vCPU-hours."]}}